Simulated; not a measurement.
{"formula": "YbIr3B2", "space_group": "P6/mmm", "property": "magnetic moments under pressure", "method": {"name": "r²SCAN, from cells of slightly less and more volume with the shape and atoms relaxed, at 0 K", "program": "dft", "known_error": "In our tests of r²SCAN on three strongly magnetic metals, the net moment's fall with pressure was within 12% of the measured one in two of them, but three times too small in YFe₂, and in 29 crystals whose d ln m/d ln V was 1 or more, another meta-GGA found no magnetic order in half, and typically differed by a factor of two in the rest."}, "notes": ["The values leave out spin–orbit coupling.", "The remaining notes are on the crystal's structure and ground state.", "r²SCAN binds trivalent Yb too weakly, by about 0.6 eV for each Yb atom beyond its usual error, and divalent YbCl₂ by 0.4, in our tests against measurement. It also puts Yb's filled 4f levels too high, which narrows the gap of a compound of divalent Yb or closes it."], "caution": "Some of these results are doubtful; see the notes after them.", "structure": {"cell": {"a": 5.589, "c": 2.934}, "sites": [["Yb", "1a", 0, 0, 0], ["Ir", "3g", 0.5, 0, 0.5], ["B", "2c", "1/3", "2/3", 0]], "relaxed_in": "r²SCAN", "starting_structure": "a calculated one from the Materials Project"}, "values": {"log_moment_slope_with_log_volume": null, "hydrostatic_bulk_modulus_GPa": 254}, "ground_state": {"method": "r²SCAN", "program": "dft", "energy_above_hull_meV_per_atom": 0, "magnetic_order": "antiferromagnetic", "kind_of_order_is_decided_in_this_method": false}, "notes_on_the_results": {"notes": ["With 2% less and more volume (steps of 0.02 in ln V), and the shape and atoms relaxed, in the same magnetic order, the pressure changes by +5.31 and −4.84 GPa, which is a bulk modulus of 254 GPa. Each 1% of volume changes a by 0.35% and c by 0.31%.", "The integral of the spin density's size, which is 0.05 μB per atom, changes by +5.13% when squeezed and by −0.53% when stretched, but some spins turn over, so no slope is given.", "Its elastic constants didn't settle whether the structure is mechanically stable, and these results are for it with its symmetry kept.", "The remaining notes are on the crystal's structure and ground state.", "The magnetic order is undecided, since the lowest states are too close to rank with confidence. DFT often gives a metal weak moments that the real one lacks, so this one's may not be real.", "Spin–orbit coupling takes the ground state's density of states at the Fermi level from 0.76 to 1.31 per eV per atom. So large a change may come from a sharp peak, and is then unreliable."]}, "run_times": {"this_property": ["r²SCAN relaxation in a fixed cell, 8 runs (12 atoms, 560 k-points, spin-polarised): from 2.1 min to 13 min (both of those: 2 steps) on 16 vCPUs (AMD EPYC), summing to 43 min.", "r²SCAN relaxation in a fixed cell, with its SCF unconverged, 3 runs (12 atoms, 560 k-points, spin-polarised): 2.4 to 6.1 min each on 16 vCPUs, summing to 11 min.", "Together these used 15 vCPU-hours."]}}